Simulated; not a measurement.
{"guest": "S", "face": "Rh(111)", "about": "S in place of Rh, from the face inwards. That bears on whether it gathers at the face of a growing film of Rh, or is buried in it. The face was cut from the crystal with a = 3.81 Å. In r²SCAN+rVV10 a thinner clean slab has a lower magnetic state, which isn't used.", "method": "Plane-wave PAW DFT in VASP 6.6.1, with its usual datasets at 450 eV. rev-vdW-DF2 made the structures, from the proposals of the learned potential PET-MAD. RPBE, BEEF-vdW and r²SCAN+rVV10 are single points on those, with all lengths scaled to each one's own lattice. The face is an ideal one, in a small cell with no other defect, and energies are electronic unless they say otherwise. The slab is Rh54, 10.9 Å thick with its lowest 18 atoms held, in a cell of 0.56 nm² by 24.5 Å. Its k-mesh is 3×3 for structures and 4×4 shifted for energies, which are extrapolated from a Gaussian smearing of 0.2 eV, and have a dipole correction. The slab's runs have no spin, and each state was tested for a magnet from one start in rev-vdW-DF2. Against rev-vdW-DF2's, lengths are +1.2% in RPBE, +1.2% in BEEF-vdW, -0.3% in r²SCAN+rVV10. The guest is counted from H2S less H2, in the gas, and the atom that it replaces from solid Rh.", "search": "One Rh atom was replaced in each of 3 of its planes. At each site, PET-MAD relaxed 32 starts up to 1.5 Å off the site, and DFT the lowest one or two that stayed within 2.4 Å of it and left the other atoms on theirs. Any structure in which whole planes of the film had slid was set aside, even if lower, since these values are for the unfaulted film. The guest may be lower between the atoms, on top of the face, or where a neighbour has filled the site, none of which is sought here, and nor is any barrier.", "known_errors": ["Our check against measurements, mostly quoted ones, had only lone atoms in pure metals, with no halogen and only two on a lattice site. It added the interstitials' zero-point energies. For the deepest H's energy against the enthalpy of solution in the bulk, in 14 cases (H), rev-vdW-DF2 was off by a mean 0.11 eV (24% of their mean size), and by 21% in the changes between them, which met our mark. The first figure is 42% in RPBE, 52% in BEEF-vdW and 23% in r²SCAN+rVV10. For the face's state against the deepest, beside the enthalpy of segregation, in 15 cases (C, S, Si and H), rev-vdW-DF2 was off by a mean 0.29 eV (23% of their mean size), and by 56% in the changes between them, which missed our mark. The first figure is 25% in RPBE, 25% in BEEF-vdW and 30% in r²SCAN+rVV10. Those on a lattice site were off by 0.70 eV (50%) and 0.75 eV (79%), against measurements that we had marked beforehand as weak.", "In random samples, the differences between a case's states and tops moved by a mean 0.01 eV (1% of their mean size) and at most 0.10 eV, in 174 cases, with two more k-points each way in rev-vdW-DF2. Lone atoms' formation energies then moved by a mean 0.01 eV (1% of their mean size) and at most 0.14 eV, in 171 cases. The Bader charges' grid wasn't tested.", "Our DFT code, a second code with its own datasets, differed on the energies between states and tops by a mean 0.02 eV (1% of their mean size) and at most 0.14 eV, in 122 cases, and in r²SCAN+rVV10 by a mean 0.02 eV (1% of their mean size) and at most 0.15 eV, in 122 cases. It didn't repeat the formation energies.", "On lattice sites, a larger slab moved those differences in rev-vdW-DF2 by a mean 0.11 eV (13% of their mean size) and at most 0.53 eV, in 18 cases, and the formation energies by a mean 0.09 eV (5% of their mean size) and at most 0.59 eV, in 20 cases.", "Between the atoms, a larger slab moved those differences in rev-vdW-DF2 by a mean 0.08 eV (4% of their mean size) and at most 0.37 eV, in 9 cases, and the formation energies by a mean 0.05 eV (4% of their mean size) and at most 0.20 eV, in 9 cases.", "With three times the starts, on the same potential, 1 of 119 states and 1 of 15 tops were new or over 0.05 eV lower."], "sites": [{"site_under_the_outermost_atoms_Å": 0.0, "the_guest_lies": "beside or over the vacancy, rather than in it", "formation_energy_eV": {"rev-vdW-DF2": -0.75, "RPBE": -0.26, "BEEF-vdW": -0.58, "r²SCAN+rVV10": -0.77, "range": "0.51 eV, 86% of their mean size", "signs": "agree"}, "energy_over_that_at_4.3_Å_eV": {"rev-vdW-DF2": -1.77, "RPBE": -1.8, "BEEF-vdW": -1.72, "r²SCAN+rVV10": -1.96, "range": "0.24 eV, 13% of their mean size", "signs": "agree"}, "in_rev-vdW-DF2": {"move_off_the_site_Å": 1.29, "height_over_the_clean_face's_outermost_atoms_Å": 0.94, "nearest_neighbours_Å": {"Rh": [2.22, 2.38, 2.39]}, "bader_charge_e": -0.3, "largest_move_of_a_film_atom_Å": 0.2, "it_and_its_neighbours_Å": "S 0.00 0.00 0.94; Rh -0.97 1.77 0.02; Rh -2.07 -0.78 0.05; Rh 1.73 1.40 0.07"}}, {"site_under_the_outermost_atoms_Å": 2.2, "the_guest_lies": "in the site", "formation_energy_eV": {"rev-vdW-DF2": 0.71, "RPBE": 1.2, "BEEF-vdW": 0.84, "r²SCAN+rVV10": 0.82, "range": "0.49 eV, 55% of their mean size", "signs": "agree"}, "energy_over_that_at_4.3_Å_eV": {"rev-vdW-DF2": -0.31, "RPBE": -0.34, "BEEF-vdW": -0.31, "r²SCAN+rVV10": -0.36, "range": "0.05 eV, 15% of their mean size", "signs": "agree"}, "in_rev-vdW-DF2": {"move_off_the_site_Å": 0.7, "height_over_the_clean_face's_outermost_atoms_Å": -1.58, "nearest_neighbours_Å": {"Rh": [2.22, 2.34, 2.38, 2.42, 2.48, 2.65]}, "bader_charge_e": -0.15, "largest_move_of_a_film_atom_Å": 0.25, "it_and_its_neighbours_Å": "S 0.00 0.00 -1.58; Rh -1.06 -0.75 0.22; Rh 0.37 1.65 0.03; Rh -2.31 0.09 -2.15; Rh 1.72 -0.70 -0.03; Rh -0.94 -2.22 -2.16; Rh -0.96 2.40 -2.17"}}, {"site_under_the_outermost_atoms_Å": 4.3, "the_guest_lies": "in the site", "formation_energy_eV": {"rev-vdW-DF2": 1.02, "RPBE": 1.54, "BEEF-vdW": 1.15, "r²SCAN+rVV10": 1.18, "range": "0.52 eV, 43% of their mean size", "signs": "agree"}, "in_rev-vdW-DF2": {"move_off_the_site_Å": 0.54, "height_over_the_clean_face's_outermost_atoms_Å": -4.33, "nearest_neighbours_Å": {"Rh": [2.27, 2.43, 2.46, 2.47, 2.47, 2.74]}, "bader_charge_e": -0.25, "largest_move_of_a_film_atom_Å": 0.12, "it_and_its_neighbours_Å": "S 0.00 0.00 -4.33; Rh 1.15 -1.95 -4.34; Rh -1.59 -1.83 -4.33; Rh 1.08 -0.30 -2.14; Rh 2.42 0.49 -4.35; Rh -0.25 -1.05 -6.55; Rh -1.60 -0.28 -2.12"}}], "run_times": ["rev-vdW-DF2 single points on a crystal at several volumes in VASP (1 atoms): 361 s on 16 vCPUs (AMD EPYC).", "RPBE single points on a crystal at several volumes in VASP (1 atoms): 28 s on 16 vCPUs (Intel Xeon).", "BEEF-vdW single points on a crystal at several volumes in VASP (1 atoms): 242 s on 16 vCPUs (Intel Xeon).", "r²SCAN+rVV10 single points on a crystal at several volumes in VASP (1 atoms): 82 s on 16 vCPUs (AMD EPYC).", "a search with the learned potential PET-MAD, 4 runs (54 atoms): 54 to 92 s each on 16 vCPUs (AMD EPYC).", "rev-vdW-DF2 relaxation of a slab in VASP, with the learned potential PET-MAD choosing the steps, 8 runs (54 atoms): 1,055 to 2,471 s each on 16 vCPUs (AMD EPYC, Intel Xeon).", "rev-vdW-DF2 single point on a slab in VASP, with Bader's charges by critic2, 5 runs (54 atoms): 718 to 1,159 s each on 16 vCPUs (AMD EPYC).", "RPBE, BEEF-vdW and r²SCAN+rVV10 single points on a slab in VASP, 4 runs (54 atoms): 2,144 to 5,210 s each on 16 vCPUs (AMD EPYC, Intel Xeon).", "rev-vdW-DF2 test for spin in VASP, 4 runs (54 atoms): 2,404 to 7,492 s each on 16 vCPUs (AMD EPYC).", "rev-vdW-DF2 relaxation of a molecule, and its single points in four functionals, in VASP, 2 runs (2 to 3 atoms): 132 to 206 s each on 16 vCPUs (AMD EPYC)."]}